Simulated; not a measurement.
{"formula": "Pt3O4", "space_group": "Pm-3n", "property": "phonon spectrum", "method": {"name": "harmonic phonons by finite displacements in r²SCAN", "program": "The DFT code for the forces and phonopy 4.13 for the interpolation, with our own scripts for the force constants and sums", "known_error": "In our tests on crystals that r²SCAN makes metals without moments, the entropy at 298 K was typically 2% from the measured one and at worst 13% too low (13 crystals), the highest optical frequency at Γ, without any longitudinal shift, typically 4% and at worst 14% (14), and the zone's boundary wasn't tested."}, "notes": ["The force constants are from frozen waves at 4 distinct wavevectors, on a superlattice that is at least 11 Å across.", "The electrons are smeared by 0.15 eV, which weakens any anomaly that comes from the Fermi surface.", "The sums over the modes are given whether or not the crystal survives to each temperature, and leave out anharmonicity, thermal expansion and the electrons' part.", "The k-points can move a metal's low modes far: in our tests a denser mesh raised one by half in one metal, and made a large imaginary one real in another.", "An instability that the Fermi surface causes between the calculated wavevectors could be missed, as could a weak one to a uniform strain.", "The Debye temperature is that of a Debye spectrum with the same mean frequency, and can lie far from the usual one, which rests on the sound waves.", "The dispersion's lines are in the reciprocal axes of the conventional cell, and run from Γ up to the wave that doubles the primitive cell. A point with * is interpolated, which is least sure for the lowest branches, and can make a real mode imaginary.", "The values leave out spin–orbit coupling."], "caution": "Some of these results are doubtful; see the notes after them.", "structure": {"cell": {"a": 5.594}, "sites": [["Pt", "6c", 0.25, 0, 0.5], ["O", "8e", 0.25, 0.25, 0.25]], "relaxed_in": "r²SCAN", "starting_structure": "a measured one from the Crystallography Open Database"}, "values": {"has_imaginary_modes": false, "highest_frequency_cm-1": 704, "optical_frequencies_at_gamma_cm-1": [42, 66, 66, 66, 142, 142, 142, 147, 189, 189, 189, 189, 189, 218, 218, 218, 222, 222, 222, 261, 261, 261, 306, 667, 667, 667, 668, 668, 668, 682, 682, 682, 684, 684, 684, 687, 687, 687, 687], "frequencies_at_zone_boundary_cm-1": {"X": [50, 50, 96, 96, 101, 101, 116, 116, 134, 134, 153, 153, 167, 167, 189, 189, 193, 193, 227, 227, 237, 237, 246, 246, 288, 288, 646, 646, 656, 656, 677, 677, 678, 678, 682, 682, 688, 688, 701, 701, 701, 701], "M": [78, 78, 89, 106, 108, 108, 114, 114, 147, 147, 147, 169, 169, 169, 182, 192, 193, 193, 197, 214, 230, 230, 246, 259, 274, 274, 664, 664, 665, 673, 673, 673, 674, 674, 675, 678, 680, 680, 682, 682, 702, 702], "R": [111, 111, 111, 111, 111, 111, 119, 119, 119, 119, 170, 170, 170, 170, 170, 170, 199, 199, 228, 228, 228, 228, 228, 228, 270, 270, 653, 653, 653, 653, 673, 673, 673, 673, 673, 673, 698, 698, 698, 698, 698, 698]}, "dispersion_cm-1": {"(ζ, 0, 0)": {"ζ = 0": [0, 0, 0, 42, 66, 66, 66, 142, 142, 142, 147, 189, 189, 189, 189, 189, 218, 218, 218, 222, 222, 222, 261, 261, 261, 306, 667, 667, 667, 668, 668, 668, 682, 682, 682, 684, 684, 684, 687, 687, 687, 687], "ζ = 1/4*": [32, 32, 69, 74, 85, 85, 86, 139, 139, 141, 142, 175, 175, 175, 186, 187, 207, 213, 217, 217, 237, 237, 253, 253, 269, 302, 654, 654, 664, 664, 671, 674, 677, 677, 682, 683, 686, 691, 693, 695, 696, 696], "ζ = 1/2": [50, 50, 96, 96, 101, 101, 116, 116, 134, 134, 153, 153, 167, 167, 189, 189, 193, 193, 227, 227, 237, 237, 246, 246, 288, 288, 646, 646, 656, 656, 677, 677, 678, 678, 682, 682, 688, 688, 701, 701, 701, 701]}, "(ζ, ζ, 0)": {"ζ = 0": [0, 0, 0, 42, 66, 66, 66, 142, 142, 142, 147, 189, 189, 189, 189, 189, 218, 218, 218, 222, 222, 222, 261, 261, 261, 306, 667, 667, 667, 668, 668, 668, 682, 682, 682, 684, 684, 684, 687, 687, 687, 687], "ζ = 1/4*": [42, 49, 88, 97, 97, 98, 113, 121, 136, 142, 146, 151, 169, 175, 177, 196, 197, 207, 217, 223, 236, 237, 246, 258, 267, 297, 657, 657, 662, 663, 670, 672, 674, 676, 681, 681, 686, 688, 691, 693, 700, 702], "ζ = 1/2": [78, 78, 89, 106, 108, 108, 114, 114, 147, 147, 147, 169, 169, 169, 182, 192, 193, 193, 197, 214, 230, 230, 246, 259, 274, 274, 664, 664, 665, 673, 673, 673, 674, 674, 675, 678, 680, 680, 682, 682, 702, 702]}, "(ζ, ζ, ζ)": {"ζ = 0": [0, 0, 0, 42, 66, 66, 66, 142, 142, 142, 147, 189, 189, 189, 189, 189, 218, 218, 218, 222, 222, 222, 261, 261, 261, 306, 667, 667, 667, 668, 668, 668, 682, 682, 682, 684, 684, 684, 687, 687, 687, 687], "ζ = 1/4*": [55, 55, 101, 101, 111, 122, 129, 131, 134, 134, 139, 148, 148, 169, 169, 192, 211, 211, 211, 219, 219, 244, 252, 252, 263, 292, 662, 662, 666, 667, 667, 668, 669, 669, 678, 681, 681, 690, 690, 698, 698, 704], "ζ = 1/2": [111, 111, 111, 111, 111, 111, 119, 119, 119, 119, 170, 170, 170, 170, 170, 170, 199, 199, 228, 228, 228, 228, 228, 228, 270, 270, 653, 653, 653, 653, 673, 673, 673, 673, 673, 673, 698, 698, 698, 698, 698, 698]}}, "density_of_states": {"bin_width_cm-1": 40, "percent_of_modes": [1, 4, 11, 14, 12, 11, 8, 2, 0, 0, 0, 0, 0, 0, 0, 0, 22, 16]}, "mean_frequency_cm-1": 363, "mean_frequency_by_element_cm-1": {"Pt": 168, "O": 510}, "debye_temperature_of_the_mean_frequency_K": 697, "widest_gap_cm-1": 340, "branch_groups": [{"branches": 26, "range_cm-1": [0, 306], "kinetic_energy_percent": {"Pt": 67, "O": 33}}, {"branches": 16, "range_cm-1": [646, 704], "kinetic_energy_percent": {"O": 96}}], "zero_point_energy_meV_per_atom": 67.5, "vibrational_free_energy_meV_per_atom": {"50 K": 67, "100 K": 65, "200 K": 54, "298 K": 35, "600 K": -59, "1000 K": -238}, "vibrational_entropy_J_per_K_mol_atoms": {"50 K": 1.8, "100 K": 6.6, "200 K": 15.2, "298 K": 22.0, "600 K": 36.7, "1000 K": 48.7}, "isochoric_heat_capacity_J_per_K_mol_atoms": {"50 K": 4.1, "100 K": 9.7, "200 K": 15.3, "298 K": 18.7, "600 K": 22.9, "1000 K": 24.1}, "isochoric_specific_heat_at_298_K_J_per_g_K": 0.201, "mean_on_site_force_constant_N_per_m": {"Pt": 453, "O": 295}, "rms_displacement_along_one_axis_at_298_K_Å": {"Pt": 0.057, "O": 0.093}, "rms_displacement_along_one_axis_at_0_K_Å": {"Pt": 0.026, "O": 0.056}}, "ground_state": {"method": "r²SCAN", "program": "dft", "energy_above_hull_meV_per_atom": 0, "magnetic_order": "none"}, "notes_on_the_results": {"notes": ["The zone's boundary is listed only where a wave doubles the cell. The softest mode there has 85% of its kinetic energy on Pt and 15% on O, and moves the atoms mostly across the wavevector.", "It's calculated as a metal, without LO–TO splitting, so if the real crystal has a gap, the top of each band of modes may be too low."]}, "run_times": {"this_property": ["r²SCAN single point (14 atoms, 864 k-points): 14 s on 4 vCPUs (AMD EPYC).", "r²SCAN single point, 12 runs: from 42 s (14 atoms, 864 k-points) to 2.2 min (28 atoms, 432 k-points) on 16 vCPUs (AMD EPYC), summing to 18 min.", "phonopy, phonon spectrum and thermal properties from given force constants (14 atoms): 1 s on 4 vCPUs (Intel Xeon).", "phonopy, phonon density of states from given force constants (14 atoms): 1 s on 4 vCPUs (Intel Xeon).", "phonopy, phonon dispersion from given force constants (14 atoms): 1 s on 4 vCPUs (Intel Xeon).", "Together these used 4.8 vCPU-hours."]}}